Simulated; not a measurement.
{"formula": "C10H8N14O10", "space_group": "P-1", "property": "spin–orbit splittings at the band edges", "method": {"name": "r²SCAN with spin–orbit coupling", "program": "dft", "known_error": "In our tests on 11 semiconductors with no atom heavier than tellurium, r²SCAN's split-off energies were typically 5% under the measured ones (in Carrier and Wei, arXiv:cond-mat/0403409), while its gaps are usually too narrow, and its spin splittings have had only one test against measurement (Sakano et al., arXiv:1205.3005)."}, "notes": ["The bands, and so the gap, were made self-consistent with spin–orbit coupling, with no atom moved.", "The crystal has an inversion, which with time reversal keeps every level twofold, so no band's spins are split.", "Coordinates of k are in the reciprocal axes of the conventional cell.", "The remaining notes are on the crystal's structure and ground state.", "In a crystal of molecules, the gap in r²SCAN+rVV10 was typically 35 to 45% narrower than by G₀W₀ in our tests."], "structure": {"cell": {"a": 7.447, "b": 7.671, "c": 8.912, "alpha": 95.88, "beta": 105.88, "gamma": 117.12}, "sites": [["C", "2i", 0.0024, 0.4815, 0.0773], ["C", "2i", 0.0471, 0.098, 0.7992], ["C", "2i", 0.131, 0.5148, 0.3276], ["C", "2i", 0.2879, 0.5888, 0.4899], ["C", "2i", 0.3665, 0.1327, 0.8741], ["H", "2i", 0.1164, 0.9493, 0.2758], ["H", "2i", 0.152, 0.97, 0.6393], ["H", "2i", 0.4493, 0.2972, 0.1117], ["H", "2i", 0.507, 0.1239, 0.8754], ["O", "2i", 0.1885, 0.5913, 0.2055], ["O", "2i", 0.2298, 0.2728, 0.4781], ["O", "2i", 0.2835, 0.8792, 0.5036], ["O", "2i", 0.4208, 0.4933, 0.7121], ["O", "2i", 0.4844, 0.1314, 0.2925], ["N", "2i", 0.0711, 0.6264, 0.7241], ["N", "2i", 0.1441, 0.2051, 0.9505], ["N", "2i", 0.1558, 0.6496, 0.8875], ["N", "2i", 0.1807, 0.0516, 0.7494], ["N", "2i", 0.3164, 0.4488, 0.565], ["N", "2i", 0.3429, 0.2244, 0.9942], ["N", "2i", 0.3693, 0.7874, 0.5732]], "relaxed_in": "r²SCAN+rVV10", "starting_structure": "a measured one from the Crystallography Open Database"}, "values": {"r²SCAN_gap_without_the_coupling_eV": 2.54, "r²SCAN_gap_with_the_coupling_eV": 2.54, "valence_top_at": "zone-boundary point k = (0, 0.5, 0)", "conduction_bottom_at": "near k = (0.29, −0.58, 0.08)", "valence_spin_splitting_meV": 0, "valence_spin_splitting_coefficient_α_eV_Å": 0, "conduction_spin_splitting_meV": 0, "conduction_spin_splitting_coefficient_α_eV_Å": 0}, "ground_state": {"method": "r²SCAN+rVV10", "program": "dft", "energy_above_hull_meV_per_atom": 553, "magnetic_order": "none"}, "notes_on_the_results": {"notes": ["Without the coupling, neither edge is a threefold level that lies clear of the other bands, so no split-off energy is given."]}, "run_times": {"this_property": ["r²SCAN single point, 2 runs (42 atoms): 6 s (3×3×3 k-mesh) and 15 s (100 k-points) on 16 vCPUs (AMD EPYC).", "r²SCAN single point with band energies, 3 runs (42 atoms, 3×3×3 k-mesh): from 9 s (bands at 15 k-points) to 17 s (bands at 106 k-points) on 16 vCPUs, summing to 41 s.", "r²SCAN+SOC single point with band energies (42 atoms, 3×3×3 k-mesh, with a search for the band edges over many further k-points): 19 s on 16 vCPUs (AMD EPYC).", "Together these used 22 vCPU-minutes."]}}